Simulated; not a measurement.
{"material": "amorphous Ta₅₉La₄₁ oxide", "family": "amorphous high-κ oxides", "design": {"base": "Ta", "second": "La", "second_percent": 41, "third": null, "third_percent": 0, "fourth": null, "fourth_percent": 0, "nitrogen": 0}, "nominal_atomic_percent": {"La": 13.27, "O": 67.64, "Ta": 19.09}, "method": "One cell of this glass, which learned potentials quenched from the melt and DFT then relaxed. One cell's values scatter about the glass's. Springs kept the hot anions from pairing. So fast a quench leaves more disorder than a real glass has, and the composition may really crystallise or unmix. VASP then calculated the cells in r²SCAN+rVV10 at one k-point, without spin. A learned potential proposes how the ions follow a strain or a field, and directions in which it slides are pinned. That can leave one cell's modulus a fifth too high. The moduli are Voigt's averages, an upper bound. Neighbours are counted within 1.32 times the cation's usual distance to its three nearest anions, and their means are over the cations. The mean bond length averages each kind of bond's median. The formation energy is from the elements' crystals and molecules, with no correction. The electrons' responses are plain r²SCAN's. The spectrum is of independent electrons on a finer mesh, with the empty bands raised by HSE06's shift. Tauc's line is fitted where α is 30,000 to 200,000 per cm, and no gap is given where it ends well below the cells' lowest transitions. The index is at 633 nm, from ε∞ in a finite field, with that spectrum's dispersion.", "check_against_measurements": {"summary": "Against measurements on dense films and bulk glasses of oxides and oxynitrides, this method's mean error, and its root-mean-square error in a change, were: density 1% low and 5% (45 cases); Young's modulus 18% low and 21% (29 cases); index 1% high and 3% (34 cases); dielectric constant κ 3% low and 37% (76 cases); Tauc gap 13% low and 23% (31 cases, and 1 with no value). Over amorphous materials of all sorts, they were 1% high and 2% for 50 bond lengths, and 1% high and 13% for 53 coordination numbers. No formation energy or thermal conductivity was compared.", "properties": {"density": {"bar": "met", "least_change_taken_as_resolved": "12%"}, "Young's modulus": {"bar": "missed, with an error in a change of 21% (23% among films), against a bar of 11% and 64% for predicting no change", "least_change_taken_as_resolved": "26%"}, "refractive index": {"bar": "missed, with an error in a change of 4.1% among films, against a bar of 3.5% and 19% for predicting no change", "least_change_taken_as_resolved": "7%"}, "dielectric constant κ": {"bar": "missed, with an error in a change of 37% (45% among films), against a bar of 15% and 90% for predicting no change", "least_change_taken_as_resolved": "57%"}, "Tauc gap": {"bar": "missed, with an error in a change of 23%, against a bar of 9% and 39% for predicting no change", "least_change_taken_as_resolved": "26%"}, "mean bond length": {"bar": "missed, with an error in a change of 2.7% among films, against a bar of 2% and 22% for predicting no change", "least_change_taken_as_resolved": "4%"}, "mean coordination number": {"bar": "missed, with an error in a change of 13% (15% among films), against a bar of 10% and 69% for predicting no change", "least_change_taken_as_resolved": "17%"}}}, "known_limit": "In the comparison with measurements, five of nine films with much La or Zr had a calculated κ of 1.6 to 1.8 times the measured one, though two of LaLuO₃ had a third too little. So a rise in κ that comes from adding either may not be real.", "atoms_in_the_cell": {"La": 14, "O": 66, "Ta": 18}, "density_g_per_cm3": 7.414, "youngs_modulus_gpa": 86.186, "mean_coordination": 6.594, "mean_bond_length_angstrom": 2.243, "formation_energy_ev_per_atom": -3.421, "bulk_modulus_gpa": 89.269, "shear_modulus_gpa": 32.181, "failures": [], "structure_from_the_learned_potential": {"cubic_cell_side_angstrom": 11.294, "positions_angstrom": {"La": [[1.268, 6.575, 10.372], [9.834, 5.691, 7.67], [6.238, 7.634, 7.535], [3.13, 7.979, 5.245], [6.214, 0.495, 9.973], [9.121, 8.79, 5.139], [8.85, 1.313, 7.3], [6.733, 10.343, 2.433], [1.509, 11.124, 10.692], [3.362, 1.747, 7.702], [8.645, 3.857, 4.497], [7.093, 3.626, 1.147], [2.968, 0.227, 3.57], [3.525, 4.776, 3.262]], "O": [[11.004, 1.556, 10.559], [2.589, 8.898, 2.83], [3.589, 1.583, 10.115], [11.14, 1.5, 6.914], [8.746, 10.657, 3.65], [6.706, 2.325, 8.454], [6.067, 3.65, 5.484], [5.06, 9.201, 5.918], [2.237, 5.758, 5.575], [1.727, 11.234, 8.393], [10.459, 7.58, 9.484], [1.128, 5.881, 8.085], [8.539, 11.285, 9.255], [3.575, 6.887, 0.601], [8.545, 2.199, 11.058], [5.54, 1.588, 0.874], [8.108, 5.718, 2.882], [10.408, 10.113, 10.589], [7.542, 10.054, 6.561], [4.595, 6.922, 3.754], [8.523, 7.314, 0.637], [3.983, 6.711, 7.142], [9.419, 4.593, 0.721], [7.581, 8.649, 9.679], [1.368, 6.839, 3.477], [10.703, 10.657, 5.259], [3.228, 5.353, 9.501], [5.469, 6.932, 9.801], [5.287, 11.098, 7.987], [4.626, 1.28, 5.926], [1.445, 3.808, 4.147], [0.858, 1.288, 3.672], [7.234, 2.32, 3.206], [5.808, 4.773, 3.039], [2.587, 1.201, 1.275], [7.043, 6.39, 5.479], [4.38, 10.35, 1.997], [5.559, 0.031, 4.159], [5.744, 8.608, 0.831], [10.858, 4.168, 5.818], [10.168, 7.843, 2.948], [7.182, 8.248, 3.428], [6.298, 5.847, 0.567], [7.158, 1.206, 5.748], [3.48, 4.189, 0.959], [10.566, 10.017, 7.76], [1.865, 9.764, 5.888], [10.653, 6.792, 5.638], [7.707, 10.918, 0.404], [1.579, 8.803, 0.566], [10.523, 5.103, 3.255], [8.806, 7.917, 7.508], [0.599, 4.371, 10.815], [3.594, 9.876, 10.767], [8.334, 3.681, 6.739], [4.495, 4.013, 7.613], [9.787, 3.805, 9.054], [1.999, 3.481, 6.845], [0.256, 10.088, 2.757], [0.107, 6.771, 1.101], [10.036, 1.97, 4.557], [4.201, 2.4, 3.399], [10.008, 0.688, 1.638], [5.333, 3.754, 10.676], [7.058, 5.463, 8.186], [1.959, 1.042, 5.82]], "Ta": [[3.871, 2.304, 0.503], [5.79, 2.057, 4.445], [10.348, 3.385, 10.713], [6.453, 6.53, 3.74], [3.663, 8.911, 1.028], [0.764, 8.32, 2.296], [2.783, 5.199, 7.429], [0.665, 2.463, 5.306], [10.398, 0.278, 3.489], [0.423, 5.568, 4.686], [6.826, 7.544, 11.091], [9.466, 9.052, 8.988], [5.893, 10.897, 6.199], [4.532, 5.456, 10.854], [9.343, 0.376, 11.134], [6.461, 3.87, 7.436], [0.736, 10.945, 6.778], [9.665, 6.281, 1.839]]}}, "structure_relaxed_by_dft": {"cubic_cell_side_angstrom": 11.191, "positions_angstrom": {"La": [[1.235, 6.563, 10.245], [9.688, 5.663, 7.623], [6.151, 7.626, 7.517], [3.14, 7.936, 5.214], [6.141, 0.429, 9.894], [8.985, 8.7, 5.095], [8.777, 1.249, 7.158], [6.656, 10.321, 2.416], [1.572, 10.973, 10.596], [3.356, 1.756, 7.719], [8.535, 3.813, 4.453], [7.066, 3.541, 1.089], [2.832, 0.105, 3.538], [3.387, 4.881, 3.06]], "O": [[10.974, 1.49, 10.477], [2.585, 8.812, 2.8], [3.584, 1.463, 10.124], [11.094, 1.451, 6.922], [8.633, 10.587, 3.642], [6.622, 2.26, 8.359], [6.008, 3.69, 5.414], [5.11, 9.141, 5.803], [2.223, 5.746, 5.538], [1.83, 11.043, 8.292], [10.283, 7.463, 9.427], [1.08, 5.881, 7.992], [8.549, 11.076, 9.143], [3.54, 6.692, 0.739], [8.476, 2.132, 10.866], [5.567, 1.441, 0.892], [7.991, 5.636, 2.814], [10.358, 9.964, 10.554], [7.511, 10.127, 6.581], [4.544, 6.936, 3.67], [8.472, 7.223, 0.574], [3.951, 6.712, 7.12], [9.358, 4.51, 0.711], [7.422, 8.622, 9.574], [1.362, 6.795, 3.453], [10.568, 10.562, 5.257], [3.163, 5.293, 9.413], [5.324, 6.899, 9.752], [5.152, 11.011, 7.898], [4.618, 1.429, 5.909], [1.44, 3.824, 4.114], [0.834, 1.338, 3.666], [7.149, 2.308, 3.137], [5.679, 4.737, 2.974], [2.477, 1.075, 1.278], [6.996, 6.349, 5.45], [4.324, 10.283, 1.922], [5.379, 0.109, 4.11], [5.714, 8.442, 0.956], [10.755, 4.162, 5.823], [10.058, 7.799, 2.9], [7.152, 8.185, 3.4], [6.265, 5.723, 0.493], [7.088, 1.256, 5.589], [3.358, 4.07, 0.875], [10.599, 9.822, 7.718], [1.893, 9.768, 5.626], [10.525, 6.791, 5.599], [7.66, 10.728, 0.382], [1.605, 8.705, 0.536], [10.402, 5.061, 3.247], [8.663, 7.891, 7.432], [0.639, 4.342, 10.716], [3.667, 9.642, 10.595], [8.263, 3.667, 6.693], [4.452, 4.011, 7.555], [9.768, 3.738, 8.929], [1.964, 3.466, 6.799], [0.287, 10.052, 2.74], [0.132, 6.69, 1.103], [9.932, 1.952, 4.623], [4.127, 2.402, 3.127], [9.868, 0.757, 1.661], [5.261, 3.608, 10.619], [7.0, 5.418, 8.202], [2.001, 1.072, 5.788]], "Ta": [[3.857, 2.179, 0.65], [5.639, 2.145, 4.324], [10.312, 3.322, 10.596], [6.387, 6.478, 3.703], [3.68, 8.768, 1.024], [0.751, 8.25, 2.268], [2.757, 5.19, 7.38], [0.701, 2.488, 5.315], [10.294, 0.307, 3.487], [0.407, 5.545, 4.68], [6.75, 7.465, 10.979], [9.352, 8.997, 8.901], [5.834, 10.898, 6.119], [4.474, 5.332, 10.781], [9.298, 0.332, 11.04], [6.413, 3.841, 7.382], [0.78, 10.844, 6.706], [9.57, 6.21, 1.806]]}}, "run_times": ["melt and quench on the learned potential PET-MAD-S 1.6, 6 runs (98 to 99 atoms): 5,166 to 6,455 s each on 4 vCPUs (Intel Xeon).", "r²SCAN+rVV10 relaxation in VASP, 6 runs (98 to 99 atoms): 537 to 20,572 s each on 16 vCPUs (AMD EPYC, Intel Xeon).", "r²SCAN response to a field in VASP, 4 runs (99 atoms): 1,926 to 4,136 s each on 16 vCPUs (AMD EPYC).", "r²SCAN+rVV10 force constants in VASP, 4 runs (99 atoms): 919 to 2,140 s each on 16 vCPUs (AMD EPYC, Intel Xeon).", "r²SCAN+rVV10 elastic constants in VASP, 6 runs (98 to 99 atoms): 1,177 to 3,956 s each on 16 vCPUs (AMD EPYC, Intel Xeon).", "HSE06 levels in VASP, 4 runs (99 atoms): 327 to 465 s each on 16 vCPUs (AMD EPYC).", "r²SCAN optical spectrum in VASP, 4 runs (99 atoms): 550 to 1,857 s each on 16 vCPUs (AMD EPYC, Intel Xeon)."]}